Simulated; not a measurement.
{"formula": "RbAuO", "space_group": "I4/mmm", "property": "lattice thermal conductivity", "of": {"temperature_K": 600}, "method": {"name": "the phonons' Boltzmann equation with three-phonon, four-phonon and isotope scattering, and wave-like tunnelling between branches, on forces from r²SCAN", "program": "The DFT code, phono3py 4.13 and FourPhonon 1.3, with our own scripts for the force constants", "known_error": "In our tests near 300 K, some in PBEsol, crystals that were too anharmonic for this method or had imaginary modes came out at 0.3 to 4 times the measured value."}, "notes": ["The crystal is taken as perfectly ordered, and any mixing of its elements on one kind of site, as in a solid solution, would usually lower the conductivity, and greatly if their masses differ widely.", "Wavevectors q are in the reciprocal axes of the conventional cell.", "The values leave out spin–orbit coupling.", "The remaining notes are on the crystal's structure and ground state.", "In our tests on compounds of Rh, Ir, Pd, Pt or Au with oxygen or a halogen, the gap in r²SCAN was typically 30 to 50% narrower than HSE06's, which may itself be too wide."], "caution": "Some of these results are doubtful; see the notes after them.", "structure": {"cell": {"a": 9.953, "c": 5.833}, "sites": [["Rb", "8i", 0.3063, 0, 0], ["Au", "8h", 0.3506, 0.3506, 0], ["O", "8j", 0.2116, 0.5, 0]], "relaxed_in": "r²SCAN", "starting_structure": "a calculated one from the Materials Project"}, "values": {"conductivity_W_per_m_K": null}, "ground_state": {"method": "r²SCAN", "program": "dft", "energy_above_hull_meV_per_atom": 0, "magnetic_order": "none"}, "notes_on_the_results": {"notes": ["The conductivity isn't settled, since in displacements as large as thermal motion's at 600 K the cubic forces are 32.4% of the harmonic ones, and we trust force constants of the lattice at rest only up to 30%. Its phonons' widths are on average 6.6% of their frequencies. The fitted force constants give no imaginary phonon.", "The solution itself came to 0.85 W/(m K), as a mean over directions. That and the figures below may be far off, and count as no values. In our tests, crystals that were too anharmonic mostly came out at 0.4 to 0.9 times their measured conductivities, but CuI at 4 times. The force constants were fitted to the forces in 76 randomly displaced supercells, with Born charges found by perturbation theory with r²SCAN.", "By direction, the solution came to 0.86 W/(m K) in the plane of a and b, and 0.83 along c.", "The heat capacity is 1.66 MJ/(m³ K). In displacements as large as classical thermal motion's, the cubic forces are 32% of the harmonic ones. The strongest bonds set that figure, which says little of a loosely held atom. Over all the modes, most of which carry little heat, the phonons' widths are on average 6.6% of their frequencies, and would be 4.2% without four-phonon scattering. Four-phonon collisions make 17% of the scattering of those that carry the heat.", "Half of the heat is carried by phonons below 28 cm⁻¹, and nine tenths below 67, in a spectrum that reaches 562 and whose widest gap runs from 310 to 481. Half is carried by free paths of over 9.6 nm, in modes that hold 1.6% of the heat capacity. Half is carried by phonons that are faster than 1.2 km/s, and half by those that live longer than 6.5 ps. These medians follow whichever modes still carry the heat, so more scattering can raise them.", "By frequency, in steps of 10 cm⁻¹ from zero, the shares of the heat are 9, 22, 24, 18, 11, 4, 3, 3 and 3%, with 3% above 90. By branch, counted from the lowest at each wavevector, the first 6 carry 29, 22, 23, 7, 4 and 3%, and the other 30 together 12%.", "These are the 8 modes with the largest shares of the heat on this mesh of 550 wavevectors, each with its number of equivalent wavevectors, its frequency, speed and lifetime, and their joint share: branch 3 at q = (1/5, 0, 1/11), ×8, 21 cm⁻¹, 2.4 km/s, 16 ps, 4.5%; branch 1 at q = (1/5, 0, 0), ×4, 7 cm⁻¹, 1.1 km/s, 98 ps, 3.5%; branch 3 at q = (1/5, 0, 0), ×4, 19 cm⁻¹, 2.7 km/s, 16 ps, 3.4%; branch 1 at q = (1/5, 1/5, 1/11), ×8, 16 cm⁻¹, 1.4 km/s, 23 ps, 2.1%; branch 2 at q = (1/5, 0, 1/11), ×8, 14 cm⁻¹, 1.8 km/s, 13 ps, 2.0%; branch 2 at q = (0, 0, 1/11), ×2, 5 cm⁻¹, 1.0 km/s, 170 ps, 1.9%; branch 1 at q = (0, 0, 1/11), ×2, 5 cm⁻¹, 1.0 km/s, 170 ps, 1.9%; branch 3 at q = (1/5, 1/5, 1/11), ×8, 28 cm⁻¹, 2.4 km/s, 6.4 ps, 1.7%. The modes nearest Γ also stand for the longer waves that the mesh misses, so their shares, and those of the lowest frequencies, depend on the mesh. The four-phonon rates are sampled at random, so the lifetime and share of a mode that is scattered mostly that way can be far off.", "It would be 19% higher without four-phonon scattering, the same with one isotope of each element, and the same by relaxation times. Tunnelling between modes gives 19% of it, or 0.16 W/(m K), which is left out of the shares of the heat above. Our own correction for the longest sound waves, which phono3py's mesh samples poorly, gives 9% of the conductivity. In grains of 100 nm, whose walls scatter every phonon, it is 0.74 W/(m K), or 87% as much. That includes 0.16 W/(m K) of tunnelling, which was calculated again with the walls' scattering added to the modes' widths. Of the heat in those grains, tunnelling aside, half is carried below 31 cm⁻¹ and nine tenths below 71, and the lowest three branches carry 70%. With tunnelling, the conductivity within such a grain is 0.76 W/(m K) along a, 0.76 along b and 0.71 along c. Tunnelling isn't calculated again for the mean values without four-phonon scattering and with one isotope of each element, but is held at 0.16 W/(m K).", "By the fitted force constants, the lowest optical mode at Γ is 35 cm⁻¹, moving the atoms mostly along c, with 71% of its kinetic energy on Au and 22% on Rb; and the lowest mode of the waves that double the cell, at q = (1/2, 1/2, 0), is 23 cm⁻¹, moving the atoms mostly along c, with 59% of its kinetic energy on Au and 33% on Rb. Under 40 cm⁻¹ the fit can be off by tens of cm⁻¹, and can hide a weak instability. A mode can be low because its atoms are heavy, so these shares needn't show which atom is held most loosely.", "At 600 K its phonons are strongly damped. Heat then also shifts their frequencies, which is left out, and can change the value by a third or more.", "A separate calculation of its harmonic spectrum, by frozen waves, found no imaginary mode at its own wavevectors."]}, "run_times": {"this_property": ["Drawing of randomly displaced supercells: 1 s on 4 vCPUs (AMD EPYC).", "r²SCAN single point, 72 runs: from 11 s (36 atoms, 9 k-points) to 30 s (60 atoms, 12 k-points) on 16 vCPUs (AMD EPYC), summing to 21 min.", "r²SCAN single point, 8 runs (36 atoms): from 23 s (6 k-points) to 31 s (2×2×2 k-mesh) on 4 vCPUs (AMD EPYC), summing to 3.6 min.", "r²SCAN DFPT permittivity and Born charges with their ground state (12 atoms, 48 k-points, further k-points of its own for the field's response): 20 s on 16 vCPUs (AMD EPYC).", "phono3py and FourPhonon, phonon Boltzmann transport with three-phonon scattering and randomly sampled four-phonon processes, after a fit of force constants to given forces (12 atoms, 550 three-phonon q-points): 2.2 min on 16 vCPUs (AMD EPYC).", "Together these used 6.6 vCPU-hours."]}}